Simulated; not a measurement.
{"formula": "CaNp2Cl8", "space_group": "C2/m", "property": "effective masses", "method": {"name": "r²SCAN+rVV10 without spin–orbit coupling or phonons, as the bare bands' conductivity masses, averaged over each edge's carriers at 300 K", "program": "The DFT code and BoltzTraP2 26.3.1"}, "notes": ["A carrier's mass is the harmonic mean over directions.", "The distance to the next band is the least at one k-point, among the states within 0.1 eV of the edge.", "The moments are held in their order, which a real crystal may have lost at 300 K. Another order, even of nearly the same energy, can halve or double a heavy mass.", "Values are capped at 50 mₑ. A heavier mass is only rough, and the interpolation's noise can make it far too light.", "In reality an actinide's 5f bands are much changed by spin–orbit coupling and by correlation, which are left out, so the figures for any edge that is made of them are only a rough guide.", "The remaining notes are on the crystal's structure and ground state.", "A partly filled 5f shell has several states in r²SCAN, and a calculation can end in one that is up to 0.1 eV per atom above the lowest, with another gap and another ranking of the magnetic orders.", "The ground state's moments on neptunium are the spins alone, without the orbital moments that spin–orbit coupling brings. The real moments on neptunium, and their order, may be quite different, or they may vanish.", "r²SCAN puts the filled 5f levels of neptunium too high and the empty ones too low, so the real gap may be much wider than r²SCAN's, as it was by 1.5 to 2 eV in our tests of three dioxides.", "With spin–orbit coupling a gap in r²SCAN+rVV10 is usually too narrow, so it needn't be nearer the real one than the gap without.", "r²SCAN+rVV10 can choose the wrong magnetic order, or give one to a crystal that really has none."], "caution": "Some of these results are doubtful; see the notes after them.", "values": {"electron_mass_mₑ": 38, "electron_masses_by_direction_mₑ": {"along b": 15, "along c": "over 50", "along a": "over 50"}, "electron_mass_within_layers_mₑ": 29, "electron_density_of_states_mass_mₑ": 20, "effective_density_of_conduction_states_at_300_K_per_cm3": 2.2e+21, "distance_to_the_next_conduction_band_of_its_spin_eV": 0.0, "hole_mass_mₑ": 10, "hole_masses_by_direction_mₑ": {"along b": 3.5, "along c": "over 50", "along a": "over 50"}, "hole_mass_within_layers_mₑ": 7.0, "hole_density_of_states_mass_mₑ": 13, "effective_density_of_valence_states_at_300_K_per_cm3": 1.2e+21, "distance_to_the_next_valence_band_of_its_spin_eV": 0.0}, "structure": {"cell": {"a": 20.014, "b": 4.049, "c": 7.155, "beta": 90.69}, "sites": [["Ca", "2a", 0, 0, 0], ["Np", "4i", 0.34, 0, 0.6698], ["Cl", "4i", 0.1079, 0, 0.5437], ["Cl", "4i", 0.1378, 0, 0.0436], ["Cl", "4i", 0.2646, 0, 0.3159], ["Cl", "4i", 0.4831, 0, 0.7531]], "relaxed_in": "r²SCAN+rVV10", "starting_structure": "a calculated one from the Alexandria database"}, "ground_state": {"method": "r²SCAN+rVV10", "program": "dft", "energy_above_hull_meV_per_atom": 51, "magnetic_order": "antiferromagnetic"}, "notes_on_the_results": {"notes": ["Electrons: 15.4 mₑ along b, 74 along c and over 6600 along a, with a harmonic mean of 38.2. Within the layers the mass runs from 15.4 mₑ along b to 220 at 16° from [101], with a harmonic mean of 28.8, or 23.6 with the heavier counted as 50. Their density-of-states mass, with all bands and valleys, is 19.6 mₑ. At the edge's own wavevector, the next band of its spin lies 0.02 eV higher. Among the states within 0.1 eV of the edge, that vertical distance falls to zero.", "Holes: 3.55 mₑ along b, 140 along c and over 9800 along a, with a harmonic mean of 10.4. Within the layers the mass runs from 3.55 mₑ along b to 410 at 16° from [101], with a harmonic mean of 7.03, or 6.63 with the heavier counted as 50. Their density-of-states mass, with all bands and valleys, is 12.9 mₑ. At the edge's own wavevector, the next band of its spin lies 0.02 eV lower. Among the states within 0.1 eV of the edge, that vertical distance falls to zero.", "The gap of these bands, 1.84 eV, is well under HSE06's, 3.49, so their edges may be other states than the real ones, or have other shapes.", "The magnetic cell is twice as large as the crystal's primitive cell. That folds the bands, so the next band can be the same one, brought from another wavevector."], "on_the_method": {"known_error": "We have no test on magnets or on bands as narrow as its electrons' and holes', whose masses depend strongly on the functional, and whose real carriers often hop as small polarons."}}, "run_times": {"this_property": ["r²SCAN+rVV10 single point with band energies, 6 runs (22 atoms, 72 k-points, spin-polarised): from 98 s (bands at 30 k-points) to 22 min (bands at 320 k-points) on 16 vCPUs (Intel Xeon), summing to 40 min.", "BoltzTraP2, band interpolation and Boltzmann transport (22 atoms, 28 bands, 222 irreducible k-points): 9 s on 4 vCPUs (AMD EPYC).", "Together these used 11 vCPU-hours."]}}